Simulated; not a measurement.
{"formula": "Rb(H2Se)(SeH)", "space_group": "Cmc2_1", "property": "effective masses", "method": {"name": "r²SCAN+rVV10 without spin–orbit coupling or phonons, as the bare bands' conductivity masses, averaged over each edge's carriers at 300 K", "program": "The DFT code and BoltzTraP2 26.3.1", "known_error": "We have no test on bands as narrow as its holes', whose masses depend strongly on the functional, and whose real carriers often hop as small polarons, while in our tests the electrons' masses of 12 semiconductors were 8% off HSE06's."}, "notes": ["A carrier's mass is the harmonic mean over directions.", "The distance to the next band is the least at one k-point, among the states within 0.1 eV of the edge.", "Coordinates of k are in the reciprocal axes of the conventional cell.", "The remaining notes are on the crystal's structure and ground state.", "The gap in r²SCAN+rVV10 is typically 20 to 30% too narrow, by our tests."], "caution": "The crystal's structure or ground state is in some doubt; see the notes after the results.", "structure": {"cell": {"a": 5.007, "b": 14.324, "c": 7.412}, "sites": [["Rb", "4a", 0, 0.1092, 0], ["H", "4a", 0, 0.473, 0.3736], ["H", "8b", 0.2102, 0.1494, 0.5533], ["Se", "4a", 0, 0.2052, 0.4544], ["Se", "4a", 0, 0.4625, 0.1755]], "relaxed_in": "r²SCAN+rVV10", "starting_structure": "a calculated one, made by putting other elements into a structure from the Materials Project or the Crystallography Open Database and relaxing it with the learned potential PET-OMat"}, "values": {"electron_mass_mₑ": 0.38, "electron_masses_by_direction_mₑ": {"along c": 0.34, "along b": 0.39, "along a": 0.41}, "electron_density_of_states_mass_mₑ": 0.37, "effective_density_of_conduction_states_at_300_K_per_cm3": 5.6e+18, "conduction_bottom_at": "Γ", "distance_to_the_next_conduction_band_eV": 0.78, "hole_mass_mₑ": 5.1, "hole_masses_by_direction_mₑ": {"along c": 3.3, "along b": 5.5, "along a": 10}, "hole_density_of_states_mass_mₑ": 9.1, "effective_density_of_valence_states_at_300_K_per_cm3": 6.9e+20, "valence_top_at": "near k = (0.05, 1, 0.2)", "distance_to_the_next_valence_band_eV": 0.0}, "ground_state": {"method": "r²SCAN+rVV10", "program": "dft", "energy_above_hull_meV_per_atom": 29, "magnetic_order": "none"}, "notes_on_the_results": {"notes": ["The remaining notes are on the crystal's structure and ground state.", "The crystal's relaxation moved far from the starting structure."]}, "run_times": {"this_property": ["r²SCAN+rVV10 single point with band energies, 6 runs (12 atoms, 45 k-points): from 11 s (bands at 45 k-points) to 28 s (bands at 320 k-points) on 16 vCPUs (Intel Xeon), summing to 1.8 min.", "r²SCAN+rVV10 single point with band energies (12 atoms, 45 k-points, bands at 1 k-point): 18 s on 4 vCPUs (Intel Xeon).", "BoltzTraP2, band interpolation and Boltzmann transport (12 atoms, 5 bands, 625 irreducible k-points): 13 s on 4 vCPUs (AMD EPYC).", "Together these used 31 vCPU-minutes."]}}